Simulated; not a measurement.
{"formula": "FeVO4", "space_group": "P-1", "property": "a calculation that gave no result", "of": {"calculation": "magnetocrystalline anisotropy", "settings": {"functional": "r2SCAN", "self-consistent": false}}, "method": {"name": "magnetocrystalline anisotropy, for the crystal as relaxed in r²SCAN+U (U = 2.5 eV on Fe and 1 eV on V)", "program": "dft"}, "notes": ["The remaining notes are on the crystal's structure and ground state.", "In our tests on oxides, the gap in r²SCAN with a U missed measured ones by 0.5 eV on average, and was about as often too wide as too narrow.", "r²SCAN+U can choose the wrong magnetic order, or give one to a crystal that really has none."], "structure": {"cell": {"a": 6.715, "b": 8.074, "c": 9.352, "alpha": 96.8, "beta": 106.44, "gamma": 101.6}, "sites": [["Fe", "2i", 0.0266, 0.1957, 0.4856], ["Fe", "2i", 0.2431, 0.8067, 0.088], ["Fe", "2i", 0.4673, 0.3899, 0.7113], ["V", "2i", 0.0059, 0.4972, 0.7576], ["V", "2i", 0.2004, 0.1014, 0.8419], ["V", "2i", 0.4772, 0.2004, 0.3718], ["O", "2i", 0.0499, 0.3546, 0.3468], ["O", "2i", 0.0557, 0.2006, 0.9269], ["O", "2i", 0.0551, 0.0294, 0.6472], ["O", "2i", 0.1503, 0.3732, 0.6765], ["O", "2i", 0.1602, 0.5958, 0.9296], ["O", "2i", 0.2365, 0.6325, 0.2352], ["O", "2i", 0.2541, 0.9373, 0.9242], ["O", "2i", 0.2669, 0.7976, 0.5393], ["O", "2i", 0.3519, 0.0149, 0.2482], ["O", "2i", 0.3565, 0.2317, 0.5177], ["O", "2i", 0.4516, 0.2378, 0.8587], ["O", "2i", 0.4734, 0.3717, 0.2805]], "relaxed_in": "r²SCAN+U (U = 2.5 eV on Fe and 1 eV on V)", "starting_structure": "a measured one from the Crystallography Open Database"}, "ground_state": {"method": "r²SCAN+U", "program": "dft", "energy_above_hull_meV_per_atom": 0, "magnetic_order": "antiferromagnetic"}, "notes_on_the_results": {"notes": ["The anisotropy is not settled, since the spins' response to spin–orbit coupling comes out unstable. An unstable response may be the method's fault, or the calculated collinear order may be no minimum."]}, "run_times": {"this_calculation": ["r²SCAN single point with force-theorem magnetic anisotropy, stopped by an error, 3 runs (36 atoms, 24 k-points, spin-polarised): 2.8 to 5.2 min each on 16 vCPUs (AMD EPYC), summing to 11 min."]}}